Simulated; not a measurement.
{"formula": "UCr5P3", "space_group": "P2_1/m", "property": "plasma frequency and Fermi velocity", "method": {"name": "r²SCAN", "program": "The DFT code and BoltzTraP2 26.3.1", "known_error": "In our tests on 28 metals, its plasma frequencies missed the measured ones by 13% in the median and were mostly too high, most of all in the magnets Fe and FeSn, at 1.7 and 2.6 times the measured."}, "notes": ["BoltzTraP2 interpolated the bands from 576 irreducible k-points. The sums over the Fermi surface are at 300 K, without spin–orbit coupling. The plasma frequency is Drude's, unscreened. All electrons are taken to have one mean free path λ, which isn't calculated. Correlations that make electrons heavier are left out.", "In reality an actinide's 5f bands are much changed by spin–orbit coupling and by correlation, which are left out, so these figures are only a rough guide wherever those bands reach the Fermi level.", "These are the figures of the magnetic order that is given, and can change much with that order.", "The remaining notes are on the crystal's structure and ground state.", "r²SCAN puts the magnetic metals Cr, Fe and Co too low in energy beside many of their compounds, so one that has been made can seem unstable, most of all where that element is among its competing phases.", "A partly filled 5f shell has several states in r²SCAN, and a calculation can end in one that is up to 0.1 eV per atom above the lowest, with another gap and another ranking of the magnetic orders. In our tests, r²SCAN's volumes for metals with moments on uranium ran from 4% too small to 7% too large.", "DFT can miss strong correlation in the 5f bands of uranium, so the real states at the Fermi level may be quite different.", "r²SCAN can give a metal moments that are too large, or that the real one lacks, and can choose the wrong order.", "r²SCAN's large moments on Cr made several metals' volumes over 5% too large in our tests."], "caution": "The crystal's structure or ground state is in some doubt; see the notes after the results.", "structure": {"cell": {"a": 7.212, "b": 3.736, "c": 9.706, "beta": 100.12}, "sites": [["U", "2e", 0.1922, 0.25, 0.2769], ["Cr", "2e", 0.0804, 0.25, 0.5894], ["Cr", "2e", 0.3821, 0.25, 0.008], ["Cr", "2e", 0.4603, 0.25, 0.5832], ["Cr", "2e", 0.6825, 0.25, 0.2268], ["Cr", "2e", 0.8678, 0.25, 0.9927], ["P", "2e", 0.1027, 0.25, 0.8436], ["P", "2e", 0.5682, 0.25, 0.8332], ["P", "2e", 0.7492, 0.25, 0.4874]], "relaxed_in": "r²SCAN", "starting_structure": "a calculated one from the Materials Project"}, "values": {"plasma_frequency_eV": 0.95, "rms_fermi_velocity_1e5_m_per_s": 1.2, "resistivity_times_mean_free_path_1e-16_ohm_m2": 74.2, "lowest_plasma_frequency_eV": 0.72, "highest_plasma_frequency_eV": 1.25, "resistivity_times_mean_free_path_along_best_axis_1e-16_ohm_m2": 45.6, "resistivity_times_mean_free_path_along_worst_axis_1e-16_ohm_m2": 120}, "ground_state": {"method": "r²SCAN", "program": "dft", "energy_above_hull_meV_per_atom": 1, "magnetic_order": "antiferromagnetic"}, "notes_on_the_results": {"notes": ["The plasma frequency is 1.25 eV along b, 0.79 at 25° from the normal to the bc plane and 0.72 at 8° from [10−1], with a root mean square of 0.95. On their own k-mesh, these sums have 0.34 states per eV and atom at the Fermi level.", "The resistivity times λ is 45.6 × 10⁻¹⁶ Ω m² along b, 98.4 at 4° from the normal to the bc plane and 120 at 4° from c, with a harmonic mean of 74.2.", "The remaining notes are on the crystal's structure and ground state.", "The ground state's moments on uranium are the spins alone, without the orbital moments that spin–orbit coupling brings. The real moments on uranium, and their order, may be quite different, and in many such metals they vanish."]}, "run_times": {"this_property": ["r²SCAN single point with band energies, 6 runs (18 atoms, 360 k-points, spin-polarised): from 6.1 min (bands at 88 k-points) to 8.7 min (bands at 288 k-points) on 16 vCPUs (AMD EPYC), summing to 45 min.", "BoltzTraP2, band interpolation and Boltzmann transport, 3 runs (18 atoms): from 6 s (18 bands, 88 irreducible k-points) to 7 s (20 bands, 576 irreducible k-points) on 4 vCPUs (AMD EPYC), summing to 20 s.", "Together these used 12 vCPU-hours."]}}